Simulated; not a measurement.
{"formula": "C11H12Cl3N2O2PS", "space_group": "P-1", "property": "band gap", "method": {"name": "HSE06, without phonons or spin–orbit coupling, but for the values that name the coupling", "program": "dft", "known_error": "In our tests on crystals of molecules or rare-gas atoms, HSE06's gap was 2 to 4.6 eV narrower than our G₀W₀'s and 3.8 narrower than one measured band gap, though 0.3 above one edge of absorption."}, "notes": ["Coordinates of k are in the reciprocal axes of the conventional cell."], "structure": {"cell": {"a": 7.503, "b": 7.799, "c": 13.809, "alpha": 101.6, "beta": 100.45, "gamma": 104.68}, "sites": [["C", "2i", 0.0217, 0.2501, 0.0403], ["C", "2i", 0.0492, 0.8519, 0.8095], ["C", "2i", 0.0716, 0.3573, 0.6812], ["C", "2i", 0.1361, 0.1829, 0.1908], ["C", "2i", 0.2847, 0.1623, 0.2687], ["C", "2i", 0.3094, 0.2485, 0.3714], ["C", "2i", 0.3675, 0.3139, 0.0922], ["C", "2i", 0.3966, 0.0505, 0.2419], ["C", "2i", 0.4393, 0.8821, 0.5815], ["C", "2i", 0.4473, 0.2266, 0.4458], ["C", "2i", 0.4668, 0.9715, 0.6834], ["H", "2i", 0.1016, 0.6817, 0.081], ["H", "2i", 0.1168, 0.9016, 0.7538], ["H", "2i", 0.1453, 0.3401, 0.932], ["H", "2i", 0.16, 0.3742, 0.7566], ["H", "2i", 0.2213, 0.3337, 0.3924], ["H", "2i", 0.3314, 0.8985, 0.5233], ["H", "2i", 0.37, 0.2734, 0.0122], ["H", "2i", 0.3727, 0.9745, 0.1634], ["H", "2i", 0.383, 0.0611, 0.7046], ["H", "2i", 0.4682, 0.5897, 0.2446], ["H", "2i", 0.462, 0.2564, 0.1359], ["H", "2i", 0.4665, 0.2951, 0.5252], ["P", "2i", 0.4613, 0.5657, 0.1388], ["O", "2i", 0.3246, 0.6549, 0.0931], ["O", "2i", 0.3379, 0.3806, 0.8724], ["N", "2i", 0.0213, 0.2958, 0.9537], ["N", "2i", 0.1757, 0.2409, 0.1048], ["S", "2i", 0.18, 0.811, 0.9145], ["Cl", "2i", 0.0596, 0.1409, 0.6044], ["Cl", "2i", 0.1574, 0.6371, 0.3064], ["Cl", "2i", 0.1819, 0.5361, 0.6308]], "relaxed_in": "r²SCAN+rVV10", "starting_structure": "a measured one from the Crystallography Open Database"}, "values": {"band_gap_eV": 4.26, "gap_type": "indirect", "valence_top_at": "zone-boundary point k = (0.5, 0, −0.5)", "conduction_bottom_at": "Γ", "least_direct_gap_eV": 4.29, "least_direct_gap_at": "Γ", "band_gap_with_spin_orbit_eV": 4.26}, "ground_state": {"method": "r²SCAN+rVV10", "program": "dft", "energy_above_hull_meV_per_atom": 287, "band_gap_eV": 3.43, "magnetic_order": "none"}, "notes_on_the_results": {"notes": ["Spin–orbit coupling doesn't change the gap in r²SCAN on this structure, and so is taken not to change HSE06's.", "The remaining notes are on the crystal's structure and ground state.", "Its volume ends 5% smaller than in the measured structure from which it began. The calculation leaves out thermal and zero-point expansion."]}, "run_times": {"this_property": ["HSE06 single point with band energies (64 atoms, 8 k-points, bands at 4 k-points): 80 s on 32 vCPUs (Intel Xeon).", "r²SCAN single point, 2 runs (64 atoms): 11 s (18 k-points) and 27 s (64 k-points) on 16 vCPUs (AMD EPYC).", "r²SCAN single point with band energies, 2 runs (64 atoms, 18 k-points): 18 s (bands at 37 k-points) and 25 s (bands at 73 k-points) on 16 vCPUs (AMD EPYC).", "r²SCAN+SOC single point with band energies (64 atoms, 18 k-points, with a search for the band edges over many further k-points): 22 s on 16 vCPUs (AMD EPYC).", "Together these used 70 vCPU-minutes.", "Of these, the runs added for a study of the band edges with spin–orbit coupling (methods run: r²SCAN, r²SCAN+SOC) used 27 vCPU-minutes.", "A calculation may also rest on runs that weren't added for it."]}}